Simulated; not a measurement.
{"formula": "Rh5Ir6Cu", "space_group": "Immm", "property": "electric field gradients and quadrupole couplings", "method": {"name": "r²SCAN", "program": "dft", "known_error": "These runs use's own PAW data, which differ from the ground state's."}, "notes": ["The gradients are for atoms at rest. Vzz is the tensor's principal value of largest size. A coupling is the size of eQVzz/h, for the isotope's tabulated quadrupole moment Q (Stone, IAEA, INDC(NDS)-0833, 2021). A site's number counts its element's sites in the structure's order.", "Spin–orbit coupling is left out, which can move the gradients at and beside Ir. In our tests it moved some heavy elements' by next to nothing, and Bi's in Bi₂Se₃ by over half."], "caution": "Some of these results are doubtful; see the notes after them.", "structure": {"cell": {"a": 3.809, "b": 7.617, "c": 11.436}, "sites": [["Rh", "2a", 0, 0, 0], ["Rh", "4i", 0, 0, 0.3323], ["Rh", "4j", 0.5, 0, 0.1684], ["Ir", "4h", 0, 0.2513, 0.5], ["Ir", "8l", 0, 0.2504, 0.1662], ["Cu", "2d", 0.5, 0, 0.5]], "relaxed_in": "r²SCAN", "starting_structure": "a calculated one from the Alexandria database"}, "values": {"sites": {"Rh1": {"Vzz_1e21_V_per_m2": -1.18, "asymmetry": 0.34}, "Rh2": {"Vzz_1e21_V_per_m2": 0.68, "asymmetry": 0.25}, "Rh3": {"Vzz_1e21_V_per_m2": -1.54, "asymmetry": 0.3}, "Ir1": {"Vzz_1e21_V_per_m2": -5.17, "asymmetry": 0.26, "Vzz_axis": "along c", "isotope": "191Ir", "quadrupole_coupling_size_MHz": 102, "highest_NQR_line_MHz": 51.6}, "Ir2": {"Vzz_1e21_V_per_m2": 2.76, "asymmetry": 0.88, "Vzz_axis": "at 40° to its shortest bond (to Rh)", "isotope": "191Ir", "quadrupole_coupling_size_MHz": 54.4, "highest_NQR_line_MHz": 30.6}, "Cu": {"Vzz_1e21_V_per_m2": 1.02, "asymmetry": 0.24, "isotope": "63Cu", "quadrupole_coupling_size_MHz": 5.45, "highest_NQR_line_MHz": 2.75}}}, "ground_state": {"method": "r²SCAN", "program": "dft", "energy_above_hull_meV_per_atom": 56, "magnetic_order": "none"}, "notes_on_the_results": {"notes": ["At Ir2, a coarser mesh of k-points changes the gradient by 5%.", "By Löwdin's projections in the DFT code, Ir1's d orbitals hold 7.89 electrons, and dxy + dx²−y² − (dxz + dyz)/2 − dz² is +0.05, with z along the axis of Vzz; Ir2's d orbitals hold 7.88 electrons, and dxy + dx²−y² − (dxz + dyz)/2 − dz² is −0.02, with z along the axis of Vzz. These counts move charge from anions to cations, so they compare only between sites with like neighbours, and to about 0.03 electron. A positive imbalance makes Vzz more positive, but uneven p orbitals, which aren't counted, often outweigh it.", "The gradient at Ir1 and Ir2 is less sure than the known error says.", "At Rh1, Rh2, Rh3 and Cu, a coarser mesh of k-points may change the gradient by up to a quarter, or by 0.04 × 10²¹ V/m² where it is small.", "Where the asymmetry is near 1, Vzz's sign and axis say little."]}, "run_times": {"this_property": ["r²SCAN single point with electric field gradients (12 atoms, 1,152 k-points): 38 s on 4 vCPUs (AMD EPYC).", "r²SCAN single point with electric field gradients on a coarser k-mesh as a check (12 atoms, 540 k-points): 80 s on 4 vCPUs (Intel Xeon).", "r²SCAN single point (12 atoms, 540 k-points): 74 s on 4 vCPUs (Intel Xeon).", "Together these used 13 vCPU-minutes."]}}